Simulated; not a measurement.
{"formula": "Y4Al", "space_group": "I4/m", "property": "plasma frequency and Fermi velocity", "method": {"name": "r²SCAN", "program": "The DFT code and BoltzTraP2 26.3.1", "known_error": "In our tests on 28 metals, its plasma frequencies missed the measured ones by 13% in the median and were mostly too high, most of all in the magnets Fe and FeSn, at 1.7 and 2.6 times the measured."}, "notes": ["BoltzTraP2 interpolated the bands from 257 irreducible k-points. The sums over the Fermi surface are at 300 K, without spin–orbit coupling. The plasma frequency is Drude's, unscreened. All electrons are taken to have one mean free path λ, which isn't calculated. Correlations that make electrons heavier are left out.", "These are the figures of the magnetic order that is given, and can change much with that order.", "The remaining notes are on the crystal's structure and ground state.", "r²SCAN can give a metal moments that are too large, or that the real one lacks, and can choose the wrong order."], "values": {"plasma_frequency_eV": 1.94, "rms_fermi_velocity_1e5_m_per_s": 2.37, "resistivity_times_mean_free_path_1e-16_ohm_m2": 33.0, "lowest_plasma_frequency_eV": 1.62, "highest_plasma_frequency_eV": 2.46, "resistivity_times_mean_free_path_along_best_axis_1e-16_ohm_m2": 21.1, "resistivity_times_mean_free_path_along_worst_axis_1e-16_ohm_m2": 45.9}, "structure": {"cell": {"a": 9.018, "c": 3.68}, "sites": [["Y", "8h", 0.233, 0.4183, 0], ["Al", "2a", 0, 0, 0]], "relaxed_in": "r²SCAN", "starting_structure": "a calculated one from the Alexandria database"}, "ground_state": {"method": "r²SCAN", "program": "dft", "energy_above_hull_meV_per_atom": 36, "magnetic_order": "antiferromagnetic"}, "notes_on_the_results": {"notes": ["The plasma frequency is 1.62 eV in the ab plane and 2.46 along c, with a root mean square of 1.94. On their own k-mesh, these sums have 0.77 states per eV and atom at the Fermi level.", "The resistivity times λ is 45.9 × 10⁻¹⁶ Ω m² in the ab plane and 21.1 along c, with a harmonic mean of 33.0."]}, "run_times": {"this_property": ["r²SCAN single point with band energies, 5 runs (10 atoms, 324 k-points, spin-polarised): from 14 s (bands at 44 k-points) to 34 s (bands at 320 k-points) on 16 vCPUs (AMD EPYC), summing to 2.1 min.", "BoltzTraP2, band interpolation and Boltzmann transport, 3 runs (10 atoms): from 3 s (14 bands, 44 irreducible k-points) to 4 s (16 bands, 257 irreducible k-points) on 4 vCPUs (Intel Xeon), summing to 10 s.", "Together these used 35 vCPU-minutes."]}}